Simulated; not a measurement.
{"what": "The passage of one Ga atom through graphene with a single C vacancy whose 3 rim atoms are replaced by N.", "series": ["Metals through graphene with a single C vacancy whose 3 rim atoms are replaced by N (the metal changes)", "Ga through openings in graphene (the opening changes)"], "method": "Plane-wave PAW DFT in our DFT code, with a smooth cutoff about 510 eV, Gaussian smearing of 0.05 eV, a dipole correction and a search for lower electronic states at each minimum and top. Structures, and every value that names no other method, are from r²SCAN+rVV10 on a shifted 2×2 k-mesh, at its own lattice constant. The values of HSE06+rVV10, rev-vdW-DF2, RPBE are single points at those structures, and not their own minima or saddles. HSE06's rVV10 has our DFT code's own fitted damping. RPBE has no dispersion. Each value under energies includes the change that r²SCAN+rVV10 gave on a shifted 4×4 k-mesh. The periodic cell is neutral, with one guest, and the sheet free-standing, with no substrate, metal film or field. Energies are static, with no zero-point or thermal terms, and with collinear spin and no spin–orbit coupling.", "search": "The learned potential PET-MAD-S 1.6 proposed the structures: it dropped the atom on up to ten spots of each face (or of one, where they're alike) and put it at 16 random places in the sheet, all within 2.3 Å of the defect's middle, and relaxed 4 ways through, of which 1 had its minima relaxed in DFT. The minima and tops given here were then relaxed in r²SCAN+rVV10, with every atom free and the cell fixed, the tops by a climbing elastic band. The atom was also dropped into the widest channel in r²SCAN+rVV10 itself. The path is the lowest over all those hops, which may be joined through copies by symmetry. Hops that looked far lower than the highest weren't climbed. No path was tried on which the atom stays behind in place of one of the sheet's, so a lower route may exist.", "lab_check": "The barriers are unchecked, as we found no measured one for a metal's passage through a known opening. Against related measurements, mostly on supported sheets or bulk crystals, r²SCAN+rVV10 missed two of our marks. Taking a top under the free atom's energy plus 0.3 eV as passable, it gave 4 of 5 reported outcomes (3 of them inferred with DFT's help), but not the only one that was blocked, Au at bilayer silica. For K on graphene it gave a binding 46% (0.46 eV) stronger, and a height just over 7% lower, than those on graphite, against marks of 25% and 7%. It met our marks on 6 bond lengths in graphene's holes (1.2% off on average; 4 are EXAFS fits of N-doped carbon powders) and on adatoms' sites and magnetism (5 of 6 right, but not Co's site).", "known_errors": "The search can miss a lower path or minimum. A second one, with other random starts and twice the effort, moved 5 of 58 random cases' barriers by over 0.1 eV: one down by 0.4 eV (53%), and four up by 8 to 14%. Another learned potential led DFT to a barrier over 0.1 eV lower in 2 of 27 (by 4 to 5%), and to such a deeper minimum in 1 of 28 (by 7% of its binding). Cells about twice as large moved 10 barriers by 0.05 eV on average (1.5% of their mean, but 45% of the smallest), and their binding energies by up to 7%, though the cases that depend most on the k-mesh weren't among them. In 4 cases VASP, on the same structures, differed by up to 0.02 eV in the barrier (at most 8%) and up to 0.13 eV in the binding energy (29% of that one).", "definitions": "A minimum counts if the guest has pulled none of the sheet's atoms from its place and lies within 3.1 Å of the defect's axis, or else only where no other was found. A landing is the lowest such one that an atom dropped from that side relaxed into, which can lie within the sheet, or at which the proposed paths stopped at over 0.5 Å from the middle on that side, if the way from there has the same top. A barrier is the path's top over that landing, so it leaves out the energy to get away again afterwards. The binding energy is the free atom's and the empty sheet's, less that of the deepest minimum that counts, which needn't lie on the path. A height is over the sheet's middle plane, as that lies about the atom. The solid metal is α-Ga.", "empty_sheet": {"cell": "N3C68", "unstrained_lattice_constant_A": 2.455, "faces_are_alike": true, "widest_straight_channel_radius_to_the_nuclei_A": 1.5, "buckling_A": 0.37, "cell_moment_muB": {"r²SCAN+rVV10": 1.0, "HSE06+rVV10": 1.0, "rev-vdW-DF2": 0.68, "RPBE": 0.87}, "work_function_of_the_upper_face_eV": 4.62, "about": "This is the lowest form that was found from starts near the plain cut. One whose atoms have hopped to other sites could be lower.", "largest_move_as_the_opening_relaxed_A": 0.21}, "free_atom_moment_muB": {"r²SCAN+rVV10": 1.0, "HSE06+rVV10": 1.0, "rev-vdW-DF2": 1.0, "RPBE": 1.0}, "outcome": "In r²SCAN+rVV10 the opening holds the atom 3.5 eV more tightly than the perfect sheet does, so getting away costs more than passing.", "energies": {"barrier_from_above_eV": {"r²SCAN+rVV10": 3.02, "HSE06+rVV10": 2.91, "rev-vdW-DF2": 3.36, "RPBE": 3.59}, "binding_energy_eV": {"r²SCAN+rVV10": 4.51, "HSE06+rVV10": 4.47, "rev-vdW-DF2": 4.28, "RPBE": 3.57}, "top_over_the_free_atom_eV": {"r²SCAN+rVV10": -1.49, "HSE06+rVV10": -1.56, "rev-vdW-DF2": -0.92, "RPBE": 0.02}, "deepest_minimum_over_the_solid_metal_eV": {"r²SCAN+rVV10": -1.48}, "top_over_the_solid_metal_eV": {"r²SCAN+rVV10": 1.54}, "deepest_minimum_over_an_adatom_on_the_perfect_sheet_eV": {"r²SCAN+rVV10": -3.53, "HSE06+rVV10": -3.47, "rev-vdW-DF2": -3.27, "RPBE": -3.09}, "top_over_an_adatom_on_the_perfect_sheet_eV": {"r²SCAN+rVV10": -0.51, "HSE06+rVV10": -0.56, "rev-vdW-DF2": 0.09, "RPBE": 0.5}}, "agreement": {"barrier_from_above": "The 4 functionals span 0.68 eV (23% of r²SCAN+rVV10's value), and agree on the sign.", "binding_energy": "The 4 functionals span 0.94 eV (21% of r²SCAN+rVV10's value), and agree on the sign.", "top_over_the_free_atom": "The 4 functionals span 1.58 eV (106% of r²SCAN+rVV10's value), and differ in sign."}, "rates": {"about": "log₁₀ of the passages a second of an atom at the upper landing, by Arrhenius's law with an assumed, and not calculated, attempt frequency of 10¹³ per second. It leaves out getting away on the far side, and the atom's leaving by easier ways.", "at_100_C": {"r²SCAN+rVV10": -27.8, "HSE06+rVV10": -26.3, "rev-vdW-DF2": -32.4, "RPBE": -35.5, "spread_in_decades": 9.2}, "at_400_C": {"r²SCAN+rVV10": -9.6, "HSE06+rVV10": -8.8, "rev-vdW-DF2": -12.2, "RPBE": -13.9, "spread_in_decades": 5.1}}, "landing_from_above": {"height_A": 1.58, "nearest_neighbours_A": {"N": [2.11, 2.11, 2.11]}, "guest_hirshfeld_moment_muB": 0.0, "guest_bader_charge_e": 0.68, "largest_move_of_a_sheet_atom_A": 0.48, "cell_moment_muB": {"r²SCAN+rVV10": 0.0, "HSE06+rVV10": 0.0, "rev-vdW-DF2": 0.0, "RPBE": 0.0}, "work_function_of_the_upper_face_eV": 4.57}, "top_of_the_path": {"height_A": -0.01, "nearest_neighbours_A": {"N": [1.7, 1.7, 1.71]}, "guest_hirshfeld_moment_muB": 0.01, "guest_bader_charge_e": 1.71, "largest_move_of_a_sheet_atom_A": 0.35, "cell_moment_muB": {"r²SCAN+rVV10": 0.99, "HSE06+rVV10": 1.0, "rev-vdW-DF2": 0.18, "RPBE": 0.6}, "work_function_of_the_upper_face_eV": 3.55, "energy_of_bending_the_sheet_alone_eV": 1.93}, "path": {"about": "From above to below, in r²SCAN+rVV10, without the finer mesh. Energies count from the landing from above, and the images' include the smearing's entropy.", "steps": [{"minimum_eV": 0.0, "height_A": 1.58, "nearest_neighbours_A": {"N": [2.11, 2.11, 2.11]}}, {"hop": "climbed", "top_eV": 3.05, "images_height_A": [1.58, 1.53, 0.97, -0.01, -1.43, -1.58], "images_eV": [0.0, 0.11, 1.46, 3.07, 0.33, 0.0], "images_cell_moment_muB": [0, 0, 0, 0, 0, 0]}, {"minimum_eV": 0.0, "height_A": -1.58, "nearest_neighbours_A": {"N": [2.11, 2.11, 2.11]}}], "crosses_this_far_from_the_axis_A": 0.0}, "structures": {"about": "Cartesian positions in Å, from r²SCAN+rVV10, of the guest and of 24 of the sheet's atoms about its way.", "cell": [[14.728, 0.0, 0.0], [-7.364, 12.755, 0.0], [0.0, 0.0, 14.0]], "empty": ["N 1.30 -0.75 -0.04", "C -1.17 2.14 -0.05", "N -0.01 1.50 -0.17", "C -1.22 3.56 -0.01", "C 1.27 -2.08 0.02", "C 2.47 -2.84 0.02", "C 2.44 -0.06 -0.05", "C 3.70 -0.72 -0.03", "C 1.16 2.13 -0.10", "C 2.41 1.39 -0.09", "C 0.00 4.27 -0.02", "C 1.22 3.56 -0.03", "C 3.70 -2.13 0.00", "C 3.64 2.10 -0.06", "C -3.69 -0.72 0.01", "C -3.69 -2.13 0.02", "C -2.47 -2.83 0.03", "C -2.44 -0.05 0.07", "N -1.30 -0.74 0.20", "C -3.65 2.10 0.01", "C -2.41 1.39 0.01", "C 0.00 -4.20 0.05", "C -1.26 -2.08 0.10", "C 0.00 -2.78 0.07"], "landing_from_above": ["Ga 0.00 0.00 1.76", "N 1.32 -0.76 0.31", "C -1.19 2.15 0.15", "N 0.00 1.53 0.31", "C -1.23 3.56 0.00", "C 1.27 -2.10 0.15", "C 2.47 -2.84 0.00", "C 2.45 -0.05 0.15", "C 3.69 -0.72 -0.01", "C 1.19 2.15 0.15", "C 2.42 1.40 0.16", "C 0.00 4.26 -0.04", "C 1.23 3.56 0.00", "C 3.69 -2.13 -0.04", "C 3.65 2.11 0.06", "C -3.69 -0.72 0.00", "C -3.69 -2.13 -0.03", "C -2.47 -2.84 0.01", "C -2.45 -0.05 0.15", "N -1.32 -0.76 0.31", "C -3.65 2.11 0.06", "C -2.42 1.40 0.17", "C 0.00 -4.22 0.06", "C -1.27 -2.10 0.16", "C 0.00 -2.79 0.17"], "top_of_the_path": ["Ga -0.01 0.03 0.01", "N 1.45 -0.82 0.21", "C -1.25 2.21 -0.24", "N -0.01 1.66 -0.48", "C -1.25 3.60 -0.17", "C 1.30 -2.18 0.25", "C 2.50 -2.88 0.16", "C 2.55 -0.03 -0.01", "C 3.75 -0.72 -0.01", "C 1.25 2.21 -0.28", "C 2.44 1.41 -0.16", "C 0.00 4.29 -0.19", "C 1.25 3.60 -0.20", "C 3.72 -2.14 0.07", "C 3.68 2.12 -0.13", "C -3.75 -0.72 0.05", "C -3.72 -2.14 0.12", "C -2.50 -2.88 0.20", "C -2.55 -0.03 0.08", "N -1.45 -0.82 0.34", "C -3.68 2.12 -0.07", "C -2.44 1.41 -0.09", "C 0.00 -4.25 0.22", "C -1.30 -2.18 0.29", "C 0.00 -2.81 0.28"]}, "run_times": ["relaxation with r²SCAN+rVV10 in our DFT code (2 atoms): 4 s on 8 vCPUs (AMD EPYC).", "starting structures, relaxed by the learned potential PET-MAD-S 1.6 (71 atoms): 63 s on 4 vCPUs (AMD EPYC).", "r²SCAN+rVV10 relaxations in our DFT code, with searches for lower electronic states, 7 runs (71 to 72 atoms): 146 to 316 s each on 16 vCPUs (AMD EPYC, Intel Xeon).", "a search for resting places and paths, by the learned potential PET-MAD-S 1.6 (72 atoms): 245 s on 8 vCPUs (AMD EPYC).", "r²SCAN+rVV10 climbing elastic band in our DFT code, with a search for lower electronic states at its top (72 atoms): 442 s on 16 vCPUs (AMD EPYC).", "single points in our DFT code, with searches for lower electronic states, by r²SCAN+rVV10, rev-vdW-DF2, RPBE, 4 runs (1 to 72 atoms): 297 to 525 s each on 16 vCPUs (AMD EPYC).", "HSE06+rVV10 single point in our DFT code, started from r²SCAN+rVV10's, with searches for lower electronic states, 4 runs (1 to 72 atoms): 29 to 43 s each on one H200.", "single points in our DFT code, with searches for lower electronic states, by r²SCAN+rVV10 (71 atoms): 118 s on 16 vCPUs (AMD EPYC).", "r²SCAN+rVV10 relaxation of the solid metal in our DFT code (4 atoms): 29 s on 8 vCPUs (Intel Xeon)."]}